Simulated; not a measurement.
{"formula": "Ti3Ag", "space_group": "P4/nmm", "property": "optical response and colour of a metal", "method": {"name": "r²SCAN", "program": "dft", "known_error": "In our tests on 21 metals, its reflectance near 633 nm missed the measured one by 4 percentage points in the median, but by 19 to 28 in copper, TiN and AuAl₂, and in an earlier test by 38 in VN."}, "notes": ["The spectrum is that of independent particles, without local fields or spin–orbit coupling. The free electrons' damping isn't calculated, but taken as 0.1 eV. The transitions between bands are smeared by 0.1 eV, and their lifetimes, which would smooth peaks and dips, are left out.", "A reflectance is a flat surface's at normal incidence, and the colour is that of its mirror reflection in daylight. They and ε are means over polarisations. The film is free-standing and has that mean ε, and the sunlight is AM1.5G. The sphere is far smaller than the wavelength, and a value for a range is a mean over photon energy.", "r²SCAN puts the filled d bands of Ag too high, so any transitions from them begin too low, in a true metal by some tenths of an eV.", "The lowest plasmon is taken as the first energy at which ε₁ rises through zero with an ε₂ under 2, or under 5 if that zero is sharp. The strongest peak of energy loss can lie far higher. Over 8 eV ε₁ often grazes zero, so the plasmon can be many eV wide, and another zero could have counted. Its energy hasn't been tested against measurement."], "caution": "The crystal's structure or ground state is in some doubt; see the notes after the results.", "values": {"unscreened_plasma_energy_of_free_electrons_eV": 3.59, "least_unscreened_plasma_energy_over_polarisations_eV": 2.82, "polarisation_of_plasmon_and_onset": "across c", "lowest_plasmon_eV": 11.35, "interband_onset_eV": null, "reflectance_percent": {"450 nm": 54, "550 nm": 57, "633 nm": 62, "650 nm": 62}, "permittivity_at_633_nm": {"ε1": -6.6, "ε2": 22}, "interband_ε2": {"0.5 eV": 67, "0.75 eV": 42, "1 eV": 39, "1.25 eV": 39, "1.5 eV": 33, "2 eV": 21, "3 eV": 13, "5 eV": 5.6}, "plasmonic_quality_−ε1/ε2_at_633_nm": 0.3, "colour_CIELAB": {"L*": 80, "a*": 2, "b*": 4, "C*": 4}, "sunlight_absorbed_by_an_opaque_piece_percent": 38, "daylight_through_a_10_nm_film_percent": 23, "width_of_hyperbolic_range_eV": 0.0, "absorption_of_a_small_sphere_in_water_um2_per_um3": {"400 to 700 nm": 16, "700 to 1350 nm": 4.2}, "mean_interband_ε2_from_800_to_2500_nm": 42}, "structure": {"origin_choice": 2, "cell": {"a": 2.894, "c": 16.466}, "sites": [["Ti", "2c", 0.25, 0.25, 0.063], ["Ti", "2c", 0.25, 0.25, 0.3096], ["Ti", "2c", 0.25, 0.25, 0.8103], ["Ag", "2c", 0.25, 0.25, 0.5633]], "relaxed_in": "r²SCAN", "starting_structure": "a calculated one from the Alexandria database"}, "ground_state": {"method": "r²SCAN", "program": "dft", "energy_above_hull_meV_per_atom": 59, "magnetic_order": "none"}, "notes_on_the_results": {"notes": ["The free electrons' plasma energy is 3.59 eV (3.9 across c and 2.8 along c). The plasmon is given for light polarised across c, where the crystal conducts best. That polarisation's ε₁ first rises through zero at 0.90 eV, but with an ε₂ of 33 that is too damped to count as a plasmon. The lowest zero that is sharp, or has little loss, is the plasmon at 11.35 eV.", "Up to 8 eV, the mean ε₂ of the transitions between bands has local peaks of 16 at 3.7 eV and 5.2 at 6.5 eV. For light polarised across c, the ε₂ of the transitions between bands is already over 1 at 0.3 eV, the lowest energy that is looked at, so no onset is given. A clear window, in which it stays under 1 just above the plasmon, is looked for only where the plasmon lies under 5 eV.", "The absorption of a small sphere of it in water has no strong, clear peak between 0.5 and 5 eV, but rises to 87 μm² per μm³ by 5 eV. The sphere's plasmon needs ε₁ near −3.5 and a small ε₂.", "From 0.90 eV to 1.18 eV, ε₁ is negative for one polarisation and positive for another, and that is the widest of several such stretches. But to count as hyperbolic it has to be larger in size than ε₂ in both, and no such range is 0.05 eV wide. Within that stretch it comes nearest at 1.09 eV, where ε is 5.7 + 43i across c and −5.6 + 44i along c.", "The remaining notes are on the crystal's structure and ground state.", "Learned potentials relaxed some other structures of this formula and put them higher, and DFT didn't calculate them, so one may still be lower."]}, "run_times": {"this_property": ["r²SCAN single point with independent-particle optics (8 atoms, 484 k-points, 242-point k-mesh for the optics, 129 bands, k·p interpolation between the k-points): 86 s on 4 vCPUs (AMD EPYC)."]}}